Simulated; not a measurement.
{"material": "amorphous Mg₀.₅Si₀.₅O₁.₂₉N₀.₁₄ on GaN", "family": "amorphous insulators on GaN and silicon carbide", "design": {"channel": "GaN", "host": "Mg", "guest": "Si", "share": 0.5, "nitrogen": 0.1}, "what": "one cell of amorphous Mg₀.₅Si₀.₅O₁.₂₉N₀.₁₄", "formula": "Mg26N8O66Si26", "method": "Quenched from the melt with the learned potential PET-MAD, which also gave the vibrations, and relaxed with its cell in r²SCAN (our DFT code). The gap with vibrations is from one snapshot, so its difference from the gap at rest is noisy. A gap is at Γ. It passes over one filled level for every 20 anions, and up to as many empty ones that are spread over fewer than ten atoms. The optical permittivity is from r²SCAN in VASP.", "check_against_measurements": {"summary": "Barriers for holes were compared with 18 photoemission values from three groups, mostly of simple oxides on GaN. A change of insulator within one group's values was 0.63 eV off, against 1.03 eV for predicting no change, but among the metal oxides alone it was hardly better than predicting no change. Barriers for electrons failed the same check (1.6 eV off, no better than no change), and oxynitrides, the interface's own dipole and the other properties are unchecked.", "properties": {"barrier for holes": {"bar": "missed, with an error in a change of 0.63 eV, where 0.5 was allowed and predicting no change gives 1.03", "least_change_taken_as_resolved": "0.65 eV"}}, "failed": {"barrier for electrons": "an error in a change of 1.63 eV, against a bar of 0.50 and 1.60 for predicting no change"}}, "known_limit": "Against 12 measured cases on GaN and SiC, ten of this method's conduction edges were within about 0.8 eV, as often high as low. MgO's was about 3 eV too low, and that of an oxide of Al and Ti 1.5 eV too high. So a change in the barrier for electrons between insulators was no better than predicting none.", "caveats": ["By our own rule, a cell is partly crystallised if its cations' strongest Bragg peak is over half a perfect crystal's. Glassy ones have 0.15 to 0.4 of it, and some lie between.", "The hybrid's gaps of these glasses can miss those of real films by about 2 eV either way. Silica's is 9.9 eV against a measured 8.9 (Afanas'ev and Stesmans, 2000), and MgO's barriers on GaN are 2.3 eV for holes and 0.1 for electrons, against a measured 1.2 and 2.8 (Supardan and colleagues, 2019)."], "quench_ps": 14.1, "partly_crystallised": false, "density_g_cm3": 2.555, "optical_permittivity_zz": 2.55, "gap_ev": {"r2scan": 3.784, "hse06": 4.805, "dielectric_dependent_pbe0": 6.855, "dielectric_dependent_pbe0_with_vibrations": 6.632}, "cations": {"Mg": {"anions_around": 4.423, "median_bond_angstrom": 2.032}, "Si": {"anions_around": 4.0, "median_bond_angstrom": 1.637}}, "largest_force_left_ev_angstrom": 0.032, "structure_from_learned_potential": {"lattice_angstrom": [[11.807, 0.0, 0.0], [0.0, 11.807, 0.0], [0.0, 0.0, 11.807]], "sites_fractional": [["O", 0.522, 0.8918, 0.265], ["O", 0.0493, 0.8204, 0.3507], ["Si", 0.3298, 0.5159, 0.0223], ["O", 0.621, 0.4688, 0.0668], ["Si", 0.5555, 0.546, 0.1575], ["Si", 0.9557, 0.4184, 0.2184], ["O", 0.6973, 0.3362, 0.8849], ["Mg", 0.1684, 0.6258, 0.8427], ["Mg", 0.4738, 0.183, 0.4997], ["O", 0.6354, 0.6703, 0.4499], ["O", 0.5633, 0.5095, 0.2952], ["O", 0.2814, 0.8876, 0.7221], ["Si", 0.5991, 0.9809, 0.6358], ["Mg", 0.9843, 0.8704, 0.4981], ["O", 0.2493, 0.543, 0.701], ["Mg", 0.891, 0.5661, 0.7727], ["O", 0.038, 0.2388, 0.4149], ["Si", 0.7166, 0.7463, 0.158], ["N", 0.4195, 0.8785, 0.4613], ["Mg", 0.9773, 0.1112, 0.906], ["O", 0.2332, 0.3555, 0.2822], ["O", 0.848, 0.9905, 0.8774], ["O", 0.4254, 0.5478, 0.1146], ["Mg", 0.137, 0.1924, 0.1061], ["O", 0.9202, 0.0165, 0.4353], ["O", 0.4477, 0.2963, 0.6088], ["Mg", 0.7864, 0.4176, 0.5415], ["O", 0.6001, 0.6746, 0.1509], ["O", 0.3556, 0.0348, 0.2706], ["O", 0.0844, 0.2204, 0.96], ["O", 0.7169, 0.0093, 0.7005], ["Mg", 0.5978, 0.9298, 0.4273], ["Si", 0.7613, 0.3154, 0.7629], ["O", 0.0638, 0.4917, 0.2493], ["O", 0.8366, 0.2528, 0.505], ["O", 0.2622, 0.9808, 0.0601], ["Mg", 0.4339, 0.172, 0.2017], ["Si", 0.8932, 0.5952, 0.0359], ["O", 0.3041, 0.2183, 0.1013], ["O", 0.8132, 0.5527, 0.4497], ["N", 0.1224, 0.0199, 0.2432], ["O", 0.4156, 0.2542, 0.3607], ["Mg", 0.9364, 0.864, 0.812], ["O", 0.5653, 0.0694, 0.1337], ["Si", 0.8434, 0.022, 0.3196], ["Si", 0.9005, 0.2535, 0.3856], ["O", 0.8851, 0.3785, 0.3282], ["O", 0.0888, 0.3992, 0.5773], ["Si", 0.6269, 0.9653, 0.2036], ["O", 0.1983, 0.3324, 0.7457], ["Si", 0.307, 0.5809, 0.4352], ["O", 0.0231, 0.6375, 0.0207], ["Mg", 0.185, 0.7324, 0.3259], ["O", 0.3119, 0.4445, 0.4694], ["Mg", 0.2707, 0.8482, 0.5527], ["Mg", 0.2366, 0.9287, 0.9026], ["O", 0.5962, 0.4544, 0.5217], ["O", 0.3443, 0.2038, 0.869], ["O", 0.6606, 0.3065, 0.6629], ["O", 0.3162, 0.601, 0.9182], ["O", 0.0925, 0.8094, 0.1454], ["N", 0.8685, 0.1598, 0.2815], ["O", 0.2423, 0.6898, 0.4899], ["Si", 0.2495, 0.9739, 0.192], ["Mg", 0.5523, 0.9507, 0.9772], ["N", 0.6867, 0.88, 0.1038], ["O", 0.9079, 0.0983, 0.0626], ["Mg", 0.8898, 0.1152, 0.6125], ["Si", 0.1049, 0.2682, 0.5374], ["O", 0.7684, 0.7231, 0.2848], ["N", 0.7061, 0.9946, 0.3173], ["O", 0.9874, 0.2974, 0.154], ["Si", 0.3982, 0.9061, 0.3272], ["Si", 0.3034, 0.3263, 0.398], ["O", 0.9059, 0.9348, 0.2225], ["Mg", 0.1042, 0.0014, 0.6703], ["Mg", 0.8453, 0.9416, 0.0456], ["Mg", 0.7991, 0.8254, 0.6377], ["N", 0.4982, 0.4538, 0.7577], ["O", 0.8283, 0.4237, 0.7075], ["O", 0.42, 0.881, 0.8995], ["O", 0.6358, 0.8597, 0.5782], ["Si", 0.2009, 0.4828, 0.2327], ["O", 0.8142, 0.6989, 0.0736], ["O", 0.9624, 0.8514, 0.9769], ["Mg", 0.095, 0.0652, 0.4136], ["Si", 0.4109, 0.864, 0.7638], ["O", 0.8424, 0.7756, 0.4871], ["Mg", 0.5061, 0.7508, 0.5479], ["Si", 0.5476, 0.3856, 0.6439], ["O", 0.4432, 0.6088, 0.4657], ["O", 0.0537, 0.5224, 0.7725], ["O", 0.847, 0.5282, 0.9293], ["Si", 0.7561, 0.073, 0.8195], ["O", 0.29, 0.8487, 0.2567], ["N", 0.8305, 0.1878, 0.7739], ["O", 0.3662, 0.3973, 0.9584], ["O", 0.4934, 0.967, 0.7177], ["O", 0.7694, 0.2669, 0.0992], ["O", 0.6481, 0.0734, 0.9056], ["O", 0.233, 0.241, 0.4853], ["O", 0.2174, 0.4865, 0.0953], ["Mg", 0.1781, 0.1933, 0.8358], ["Mg", 0.6455, 0.1872, 0.0244], ["Mg", 0.7679, 0.4096, 0.0174], ["O", 0.9423, 0.939, 0.6549], ["Si", 0.3726, 0.2588, 0.9903], ["O", 0.1431, 0.9468, 0.5201], ["O", 0.1166, 0.0325, 0.8293], ["O", 0.5038, 0.2593, 0.0283], ["O", 0.8775, 0.4946, 0.1346], ["N", 0.2648, 0.5861, 0.3001], ["O", 0.4485, 0.7418, 0.7073], ["O", 0.8652, 0.7282, 0.7512], ["Mg", 0.55, 0.4073, 0.9204], ["Mg", 0.3619, 0.3339, 0.7526], ["O", 0.5764, 0.0654, 0.5317], ["Si", 0.1455, 0.4508, 0.6987], ["Mg", 0.3971, 0.5907, 0.7637], ["Si", 0.0393, 0.8992, 0.2399], ["Si", 0.5643, 0.552, 0.4261], ["Si", 0.0623, 0.7718, 0.0156], ["Si", 0.88, 0.2018, 0.1441], ["Si", 0.7782, 0.6779, 0.4172], ["O", 0.0623, 0.1633, 0.6143], ["O", 0.1576, 0.776, 0.9185]]}, "structure_after_r2scan": {"lattice_angstrom": [[12.439, -0.17, -0.081], [-0.17, 11.295, 0.066], [-0.081, 0.066, 11.708]], "sites_fractional": [["O", 0.5352, 0.9066, 0.3015], ["O", 0.0501, 0.8179, 0.359], ["Si", 0.3339, 0.5091, 0.0172], ["O", 0.5988, 0.4532, 0.0527], ["Si", 0.5475, 0.5388, 0.1441], ["Si", 0.9514, 0.4431, 0.2042], ["O", 0.6917, 0.3369, 0.8749], ["Mg", 0.1747, 0.6339, 0.8424], ["Mg", 0.4609, 0.1106, 0.5136], ["O", 0.6325, 0.6594, 0.4259], ["O", 0.547, 0.4963, 0.2803], ["O", 0.2885, 0.8968, 0.7377], ["Si", 0.6019, 0.958, 0.6425], ["Mg", 0.9767, 0.8748, 0.5002], ["O", 0.239, 0.5614, 0.697], ["Mg", 0.9054, 0.5568, 0.7826], ["O", 0.0407, 0.2543, 0.4112], ["Si", 0.7141, 0.7534, 0.1573], ["N", 0.3989, 0.9234, 0.4799], ["Mg", 0.0013, 0.0714, 0.9552], ["O", 0.2278, 0.3394, 0.2829], ["O", 0.8527, 0.9785, 0.8786], ["O", 0.4243, 0.5596, 0.1062], ["Mg", 0.178, 0.1863, 0.1367], ["O", 0.9359, 0.0255, 0.426], ["O", 0.4542, 0.2517, 0.6079], ["Mg", 0.7881, 0.4154, 0.548], ["O", 0.6146, 0.6625, 0.1379], ["O", 0.3658, 0.0347, 0.2597], ["O", 0.1012, 0.1948, 0.0004], ["O", 0.7082, 0.9537, 0.7262], ["Mg", 0.6682, 0.9116, 0.4414], ["Si", 0.7506, 0.311, 0.7546], ["O", 0.0708, 0.4932, 0.2251], ["O", 0.8464, 0.2618, 0.4958], ["O", 0.262, 0.9693, 0.0612], ["Mg", 0.4445, 0.1792, 0.2195], ["Si", 0.8824, 0.6222, 0.035], ["O", 0.3338, 0.2151, 0.1054], ["O", 0.8137, 0.5613, 0.4655], ["N", 0.1427, 0.0178, 0.2493], ["O", 0.402, 0.237, 0.3744], ["Mg", 0.9547, 0.8733, 0.8125], ["O", 0.572, 0.0919, 0.1593], ["Si", 0.8619, 0.0319, 0.3097], ["Si", 0.9113, 0.27, 0.3785], ["O", 0.9001, 0.4015, 0.3239], ["O", 0.0945, 0.4153, 0.5753], ["Si", 0.6315, 0.98, 0.22], ["O", 0.2001, 0.3333, 0.7454], ["Si", 0.3088, 0.5814, 0.4293], ["O", 0.0063, 0.6592, 0.0123], ["Mg", 0.1835, 0.7315, 0.3288], ["O", 0.3162, 0.44, 0.4706], ["Mg", 0.261, 0.8622, 0.5649], ["Mg", 0.2365, 0.9418, 0.8967], ["O", 0.5603, 0.4437, 0.5036], ["O", 0.3192, 0.1838, 0.8692], ["O", 0.6604, 0.3286, 0.6468], ["O", 0.3136, 0.5963, 0.912], ["O", 0.1027, 0.8022, 0.1573], ["N", 0.8844, 0.1758, 0.2704], ["O", 0.256, 0.696, 0.4885], ["Si", 0.2609, 0.9625, 0.1949], ["Mg", 0.5643, 0.935, 0.9801], ["N", 0.6736, 0.8896, 0.1142], ["O", 0.88, 0.1075, 0.0548], ["Mg", 0.886, 0.1262, 0.607], ["Si", 0.1002, 0.2792, 0.5364], ["O", 0.7711, 0.724, 0.2801], ["N", 0.7316, 0.0005, 0.3143], ["O", 0.952, 0.3335, 0.1161], ["Si", 0.4063, 0.9191, 0.3398], ["Si", 0.2995, 0.3139, 0.4037], ["O", 0.9245, 0.9402, 0.2177], ["Mg", 0.0834, 0.02, 0.6694], ["Mg", 0.8387, 0.9342, 0.047], ["Mg", 0.8007, 0.8196, 0.6556], ["N", 0.4783, 0.4357, 0.739], ["O", 0.8341, 0.4168, 0.712], ["O", 0.4379, 0.873, 0.9034], ["O", 0.6163, 0.8298, 0.5828], ["Si", 0.1998, 0.4737, 0.226], ["O", 0.8124, 0.7389, 0.0625], ["O", 0.9912, 0.8925, 0.9937], ["Mg", 0.1044, 0.0719, 0.4161], ["Si", 0.4126, 0.865, 0.7693], ["O", 0.8079, 0.7981, 0.485], ["Mg", 0.4734, 0.7649, 0.5421], ["Si", 0.5344, 0.369, 0.6276], ["O", 0.4399, 0.6218, 0.4412], ["O", 0.0607, 0.516, 0.7849], ["O", 0.8341, 0.5422, 0.9354], ["Si", 0.7571, 0.0534, 0.8217], ["O", 0.3053, 0.8412, 0.2687], ["N", 0.8001, 0.174, 0.7503], ["O", 0.3761, 0.3888, 0.9578], ["O", 0.4915, 0.9701, 0.7103], ["O", 0.7509, 0.2772, 0.1044], ["O", 0.6622, 0.057, 0.916], ["O", 0.22, 0.2347, 0.492], ["O", 0.2285, 0.4704, 0.0904], ["Mg", 0.1622, 0.2027, 0.8541], ["Mg", 0.6427, 0.1841, 0.0232], ["Mg", 0.7475, 0.4193, 0.0109], ["O", 0.9332, 0.9474, 0.6512], ["Si", 0.379, 0.2418, 0.9793], ["O", 0.1332, 0.9505, 0.5333], ["O", 0.1055, 0.0298, 0.8296], ["O", 0.5057, 0.229, 0.9698], ["O", 0.8718, 0.5411, 0.1509], ["N", 0.2577, 0.5811, 0.2983], ["O", 0.4336, 0.7401, 0.7042], ["O", 0.8904, 0.7261, 0.7557], ["Mg", 0.542, 0.3904, 0.8971], ["Mg", 0.3562, 0.2993, 0.7353], ["O", 0.6107, 0.0512, 0.5384], ["Si", 0.1474, 0.457, 0.7013], ["Mg", 0.3869, 0.5795, 0.7566], ["Si", 0.0488, 0.9006, 0.2452], ["Si", 0.5485, 0.5479, 0.4098], ["Si", 0.0705, 0.7871, 0.0214], ["Si", 0.8658, 0.2206, 0.1323], ["Si", 0.7661, 0.6788, 0.4154], ["O", 0.0475, 0.1791, 0.6178], ["O", 0.1579, 0.7827, 0.9227]]}, "run_times": ["r²SCAN and HSE06 on the channel's crystal in our DFT code (4 atoms): 11 s on 16 vCPUs (Intel Xeon).", "melt, quench and vibrations of the glass with PET-MAD, 6 runs (126 atoms): 2,773 to 2,915 s each on 4 vCPUs (AMD EPYC).", "r²SCAN relaxation of the glass in our DFT code, 6 runs (126 atoms): 111 to 414 s each on 16 vCPUs (AMD EPYC).", "levels of the glass in our DFT code, once with HSE06 and twice with dielectric-dependent PBE0, 6 runs (126 atoms): 285 to 457 s each on 16 vCPUs (AMD EPYC).", "melt and quench of the insulator on the channel with PET-MAD, 10 runs (308 atoms): 1,350 to 2,013 s each on 16 vCPUs (AMD EPYC).", "r²SCAN relaxation of the stack in our DFT code, 10 runs (398 atoms): 383 to 1,468 s each on 16 vCPUs (Intel Xeon)."]}